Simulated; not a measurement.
{"formula": "Ti3Se4", "space_group": "C2/m", "property": "dilute substitutional solute", "of": {"solute": "Fe"}, "method": {"name": "r²SCAN supercell, relaxed in a fixed cell and corrected for its strain", "program": "dft", "known_error": "In pure non-magnetic metals, plain r²SCAN missed 22 measured heats of solution by 0.13 eV on average and up to 0.5, 32 changes of volume by 0.6 Å³ and up to 3.8, with transition metals' the worst, and 18 bindings with a vacancy by 0.07 eV and up to 0.2, and all three heats at saturation were 0.3 to 0.7 eV too high; no compound was checked; no magnet was checked in this functional."}, "notes": ["One atom of Fe took the place of one of Ti or Se in an antiferromagnetic supercell of 70 atoms that repeats every 11.4 Å, and the atoms were relaxed in the fixed cell. Each of four unlike sites was calculated.", "An element's sites are numbered in the order in which the structure lists them.", "The remaining notes are on the crystal's structure and ground state.", "A real form can lie above another if it is made at high pressure or temperature. DFT can also misrank two forms, as r²SCAN puts rutile above anatase, and hcp Co above bcc.", "Without a U, r²SCAN can turn an insulating sulfide or selenide with moments into a metal, as r²SCAN did GaV₄S₈ in our tests, though most such metals had no gap in HSE06 either.", "r²SCAN can give a metal moments that are too large, or that the real one lacks, and can choose the wrong order."], "caution": "The crystal's structure or ground state is in some doubt; see the notes after the results.", "values": {"replaces": "Ti", "site": ["Ti", "2a", 0, 0, 0], "heat_of_solution_from_its_element_eV": 0.54, "chemical_potential_of_the_replaced_atom_for_that_heat_from_its_element_eV": -1.29, "heat_of_solution_at_saturation_eV": 0.54, "change_of_volume_Å3_per_solute_atom": -2.0, "solute_moment_μB": 3.2}, "structure": {"cell": {"a": 13.638, "b": 3.614, "c": 6.459, "beta": 117.57}, "sites": [["Ti", "2a", 0, 0, 0], ["Ti", "4i", 0.2523, 0, 0.2944], ["Se", "4i", 0.1133, 0, 0.4523], ["Se", "4i", 0.3656, 0, 0.0292]], "relaxed_in": "r²SCAN", "starting_structure": "a calculated one from the Materials Project"}, "ground_state": {"method": "r²SCAN", "program": "dft", "energy_above_hull_meV_per_atom": 10, "magnetic_order": "antiferromagnetic", "kind_of_order_is_decided_in_this_method": false}, "notes_on_the_results": {"notes": ["Its heat of solution on Ti1 is 0.54 eV, counted from ferromagnetic bcc Fe (space group Im-3m). That is for the growth of the host that favours the solute most, with a chemical potential, counted from the element at 0 K, of −1.29 eV for Ti, in equilibrium with solid Ti₂Se₃ from OQMD. The heat would be 0.77 eV on Ti2, 2.51 eV on Se1 and 2.66 eV on Se2, in the growth that favours each. So those differences needn't be site preferences. The Fe prefers the site of Ti1 to that of Se1 by 2.38 eV where the host is grown poorest in Ti, and the site of Ti1 to that of Se1 by 1.43 eV where it is poorest in Se. None of the compounds of Fe that were calculated would form first in that growth, so the heat at saturation is the same. The higher the heat at saturation, the less dissolves. r²SCAN puts the magnetic metal Fe too low in energy beside many of its compounds, so a heat that is counted from it may be some tenths of an eV too high, above all where the solute loses its moment.", "With the Fe on Ti1, relaxing moves the nearest atoms: 6 Se by 0.01 Å inwards on average; 2 Ti by 0.02 Å inwards. The Fe stays on the site, and as nearest neighbours has 6 Se at 2.56 to 2.64 Å and 2 Ti at 3.04 Å. By the cell's stress and the host's bulk modulus, each atom of Fe would shrink the crystal by 2.0 Å³, or 10% of a mean atom's volume. The Fe has a moment of 3.21 μB. A real solute's may fluctuate or be screened, which this calculation can't show, and its size and heat depend on it. The cell has a net moment of 2.54 μB, along the solute's.", "On Ti2 the Fe would change the volume by −2.6 Å³, has a moment of 3.13 μB, and has 6 Se at 2.44 to 3.04 Å and 2 Ti at 2.89 Å. On Se1 it would change the volume by −6.9 Å³, has a moment of 2.90 μB, and has 4 Ti at 2.50 to 2.82 Å and 1 Se at 2.81 Å. On Se2 it would change the volume by −7.3 Å³, has a moment of 2.60 μB, and has 5 Ti at 2.55 to 2.75 Å.", "No site between the atoms was calculated. Each cell was relaxed again after the Fe had been pushed 0.3 Å off its place, so that no symmetry could hold it. That lowered the cell's energy by 0.06 eV for the lone Fe on Ti1, and the results above are for that form. A lower form may still have been missed. Zero-point motion and the entropy of vibrations are left out.", "The remaining notes are on the crystal's structure and ground state.", "The crystal lies 10 meV per atom above another structure of this formula, one from the Materials Project in space group P6_3/m.", "The magnetic order is undecided, since the lowest states are too close to rank with confidence."]}, "run_times": {"this_property": ["Choice of a supercell: 2 s on 16 vCPUs (AMD EPYC).", "r²SCAN single point (14 atoms, 625 k-points, spin-polarised): 43 s on 16 vCPUs (AMD EPYC).", "r²SCAN single point, 19 runs (spin-polarised): from 35 s (14 atoms, 625 k-points) to 28 min (70 atoms, 5×5×5 k-mesh) on 16 vCPUs (AMD EPYC), summing to 2.1 h.", "r²SCAN single point, 3 runs (70 atoms, 5×5×5 k-mesh, spin-polarised): 7.8 to 11 min each on 32 vCPUs, summing to 27 min.", "r²SCAN relaxation in a fixed cell, 14 runs (70 atoms, 18 k-points, spin-polarised): from 2.0 min (4 steps) to 13 min (7 steps) on 16 vCPUs (AMD EPYC), summing to 97 min.", "Together these used 75 vCPU-hours.", "Its runs, timed or not, include those on the perfect crystal, but not any shared ones behind its elements' energies and its competing phases."]}}